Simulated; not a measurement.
{"property": "migration barrier of a dopant or an impurity", "host": "WSe2", "host_structure": "bulk 2H", "guest": "As", "defect": "interstitial As", "charge": 1, "unpaired_electrons": 2, "choice_of_charge": "A rough first look in r²SCAN tried the charges +3, +1, 0 and −1. This one was taken as the lowest of those over part of the gap. It needn't be the stable one at a given Fermi level.", "definition": "The highest point of the lowest path that was found on which the guest can travel without end in at least one direction, counted from the defect's lowest form (a form is a relaxed local minimum), at a fixed charge and spin. As for diffusion in equilibrium, the path needn't pass through that form, though a guest that starts there has to get out of it first. The guest may take a host atom's site while that atom stays beside it (within 3.3 Å for the lowest form, unless the path has a lower one, and about 4.7 Å on the way, or 0.3 Å more in the larger cell). It leaves out the energy to form the defect, and any trapping at others.", "method": "Plane-wave PAW DFT in our DFT code, on the host's measured lattice (Schutte et al., 1987, doi:10.1016/0022-4596(87)90057-0), with the supercell fixed and all atoms free, but for one far atom in each layer, whose two coordinates along the layer were fixed to keep the layers in register. Forms were relaxed from many starts and joined by climbing-image elastic bands, in r²SCAN at 420 eV, in 72 sites with one mean-value k-point. The search then went on from its low forms and hops in 192 sites with one mean-value k-point. In all it took 221 relaxations and 155 bands in r²SCAN. r²SCAN's barrier is from single points on the deciding structures, at 520 eV with 2×2×2 k-points. HSE06's adds to each of those the change from r²SCAN to HSE06 in the 72-site cell, where both relaxed the forms and the bands. HSE06 had no search of its own. The number of unpaired electrons was held, and a path on which it changes could be lower. A charged cell has a uniform background, and no correction, which would nearly cancel in a barrier. There is no zero-point, thermal, spin–orbit or added dispersion term.", "known_errors": "Against measured barriers of interstitials, r²SCAN missed 13 in covalent semiconductors, mostly silicon, by 0.11 eV on average (at worst 0.75 too low); 5 of H, Li and He in TiO₂, SnO₂ and In₂O₃ by 0.42 eV on average (at worst 1.15 too low); and 10 loosely measured ones, most in nitrides, by 0.43 eV on average (at worst 1.15 too low). HSE06 did about as well. None was of a halogen or in HfO₂, ZrO₂ or Al₂O₃, and a measured barrier can include trapping or be along a harder direction. The search can miss a lower form or path. A second one, with other random starts and twice the effort, moved 3 of 97 barriers by over 0.1 eV. VASP, on the same structures, came within 0.02 eV of 18 r²SCAN barriers of closed-shell defects in hosts with a gap, on average, and 0.11 at worst.", "doubts": ["Some of these results are doubtful; see the notes after them."], "migration_barrier_eV": {"r2SCAN": 0.33, "HSE06": 0.25}, "r2SCAN_barrier_is_for_travel": "within the (0 0 1) plane", "directions": {"about": "These are r²SCAN's as relaxed, and those by extent count from form A. Directions and planes are in the conventional cell, and stand for their equivalents, which together may span more dimensions than one path does. All but the lowest had a lighter search, and so are upper bounds.", "r2SCAN_barriers_by_extent_of_travel_eV": {"within the (0 0 1) plane": 0.33}}, "path": {"about": "Structures and energies here are r²SCAN's as relaxed, before the final single points, and energies count from form A. A letter stands for all of a form's copies by symmetry, and a hop may be taken either way. Up to five of the lowest forms are listed, with those on the path. Other atoms than those named may lie well off their sites.", "forms": {"A": {"r2SCAN_energy_eV": 0.0, "is": "As between the sites. Nearest to the guest are 6 Se at 2.52 to 2.65 Å."}, "B": {"r2SCAN_energy_eV": 0.01, "is": "As 0.7 Å from a site of Se, with a displaced Se atom 2.2 Å from it. Nearest to the guest are 1 Se at 2.17 Å and 3 W at 2.41 to 2.43 Å."}, "C": {"r2SCAN_energy_eV": 0.26, "is": "As between the sites. Nearest to the guest are 1 Se at 2.26 Å and 3 Se at 2.63 Å."}, "D": {"r2SCAN_energy_eV": 1.95, "is": "As between the sites. Nearest to the guest are 2 Se at 2.28 to 2.29 Å, 1 W at 2.33 Å and 2 W at 2.64 to 2.66 Å."}, "E": {"r2SCAN_energy_eV": 2.15, "is": "As between the sites. Nearest to the guest are 3 W at 2.30 to 2.49 Å, 2 Se at 2.37 to 2.45 Å and 2 Se at 2.68 to 2.69 Å."}}, "hops": [{"hop": 1, "between": ["C", "C"], "largest_moves": "As by 1.9 Å", "r2SCAN_energies_along_it_eV": [0.26, 0.3, 0.33, 0.32, 0.29, 0.26], "is_the_highest": true}], "a_sequence_of_hops_that_repeats": [1], "at_the_highest_saddle": "Nearest to the guest are 2 Se at 2.33 to 2.38 Å and 1 Se at 2.88 Å.", "r2SCAN_top_of_the_lowest_path_found_that_passes_through_A_as_relaxed_eV": 0.33}, "other_spins_with_energies_over_this_lowest_form": [{"unpaired_electrons": 0, "is_a_closed_shell": true, "lowest_form_eV": {"r2SCAN": 0.02, "HSE06": 0.03}, "top_of_its_path_eV": {"r2SCAN": 0.32, "HSE06": 0.24}}], "r2SCAN_as_relaxed_by_sites_in_the_supercell_eV": {"72": 0.49, "192": 0.33, "72, for the larger cell's form and saddle": 0.49}, "structures": {"about": "The cells are the host's measured ones. The atoms are those within 4.5 Å of the guest, in Å from it, as r²SCAN relaxed them. The saddle needn't lie beside the lowest form.", "space_group": "P6_3/mmc (194)", "conventional_cell_ang": [[3.282, 0.0, 0.0], [-1.641, 2.842, 0.0], [0.0, 0.0, 12.96]], "supercell_ang": [[13.128, 0.0, 0.0], [-6.564, 11.369, 0.0], [0.0, 0.0, 25.92]], "lowest_form": ["As 0.00 0.00 0.00", "Se 0.00 -1.84 -1.72", "Se 0.00 1.85 1.72", "Se 1.69 -1.04 1.75", "Se -1.69 -1.04 1.75", "Se -1.69 1.05 -1.75", "Se 1.69 1.05 -1.75", "W -1.67 -0.89 -3.36", "W 1.67 0.90 3.36", "W 1.67 -0.89 -3.36", "W -1.67 0.90 3.36", "W 0.00 -1.95 3.39", "W 0.00 1.96 -3.39", "Se -3.28 -1.84 -1.66", "Se 3.28 -1.84 -1.66", "Se 3.28 1.85 1.66", "Se -3.28 1.85 1.66", "Se 0.00 -3.81 1.67", "Se 0.00 3.82 -1.67"], "highest_saddle": ["As 0.00 0.00 0.00", "Se -0.12 0.98 -2.11", "Se -0.11 -1.25 2.02", "Se 1.52 1.72 1.74", "Se -1.73 1.71 1.72", "Se 1.51 -1.95 -1.76", "Se -1.72 -1.94 -1.75", "W -0.11 0.80 3.46", "W -0.11 -1.07 -3.51", "Se 3.15 0.88 -1.74", "Se 3.15 -1.12 1.71", "Se -3.37 0.88 -1.74", "Se -3.37 -1.12 1.71", "W 1.63 1.88 -3.52", "Se 1.54 3.70 -1.75", "W 1.62 -2.12 3.48", "W -1.85 1.88 -3.52", "Se -1.76 3.70 -1.75", "W -1.84 -2.12 3.48"]}, "notes_on_the_results": {"doubts": ["r²SCAN's barrier changed by -0.17 eV from the smaller supercell to the larger, so it may not be converged in the cell's size. The larger has twice as many layers but is only 15% wider, so the guest is hardly more dilute along them."]}, "warnings_in_any_run_including_those_set_aside": {"cutoff_below_recommended": "The cutoff of 420 eV is below the recommended 500 eV.", "neb_end_point": "The last end point has a residual force of 0.391 eV/Å, so the barrier from this end point is underestimated.", "barrier_in_doubt": "The path is highest at an end point, so it has no barrier, to the accuracy of force_tolerance.", "neb_electronic_states": "The barrier may be based on energies from two different electronic states.", "changed_spin": "The magnetic moment of an atom or the cell changed by 0.2 Bohr magnetons between two SCF runs.", "lost_moment": "An atom or the cell lost its initial magnetic moment.", "changed_orbitals": "An atom's p, d or f electrons moved to other orbitals or atoms between two SCF runs."}, "run_times": ["a first look at one charge, with several r²SCAN relaxations side by side, in our DFT code (73 atoms): 536 s on 16 vCPUs (AMD EPYC).", "a stretch of the search, which is many r²SCAN relaxations and elastic bands, in our DFT code, 7 runs (73 atoms): 3,669 to 7,350 s each on 16 vCPUs (AMD EPYC).", "r²SCAN single point, in our DFT code, 6 runs (73 atoms): 20 to 40 s each on 16 vCPUs (AMD EPYC).", "a stretch of the search, which is many r²SCAN relaxations and elastic bands, in our DFT code, 8 runs (193 atoms): 4,049 to 8,966 s each on 32 vCPUs (AMD EPYC, Intel Xeon).", "r²SCAN single point, at the higher cutoff and on the finer mesh, in our DFT code, 6 runs (193 atoms): 463 to 981 s each on 16 vCPUs (AMD EPYC).", "relaxations in r²SCAN and then in HSE06, in our DFT code, 4 runs (73 atoms): 157 to 284 s each on 16 vCPUs (AMD EPYC).", "elastic bands in r²SCAN and then in HSE06, with their ends' relaxations, in our DFT code, 4 runs (73 atoms): 757 to 2,473 s each on 16 vCPUs (AMD EPYC).", "HSE06 single point, in our DFT code, 2 runs (73 atoms): 121 to 245 s each on 16 vCPUs (AMD EPYC).", "r²SCAN single points that test a closed shell against spin-polarised states, in our DFT code (193 atoms): 838 s on 32 vCPUs (AMD EPYC).", "r²SCAN and HSE06 single points that test a closed shell against spin-polarised states, in our DFT code, 2 runs (73 atoms): 641 to 808 s each on 16 vCPUs (AMD EPYC).", "r²SCAN single point, at the higher cutoff and on the finer mesh, in our DFT code, 2 runs (193 atoms): 683 to 689 s each on 32 vCPUs (AMD EPYC)."]}